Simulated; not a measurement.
{"formula": "BaEr2Te4", "space_group": "Pnma", "property": "band gap", "method": {"name": "HSE06, without phonons or spin–orbit coupling, but for the values that name the coupling", "program": "our DFT code", "known_error": "In our tests on six semiconductors with 4f electrons in the core, HSE06's gap was narrower than the measured one, mostly an edge of absorption, by 0.35 eV on average and by up to 0.6."}, "notes": ["Real 4f levels can lie within the gap, and absorb light below it.", "The remaining notes are on the crystal's structure and ground state.", "Er is calculated as trivalent, with its 4f electrons held in the core, so their moment and levels are left out. Its PAW file is pslibrary's, regenerated with an added f projector that was set by agreement with VASP.", "The ground state's values with spin–orbit coupling are our DFT code's without it, plus the changes that VASP finds in r²SCAN, since our DFT code can't add it with our PAW files that hold 4f electrons in the core."], "caution": "The crystal's structure or ground state is in some doubt; see the notes after the results.", "values": {"band_gap_eV": 1.34, "gap_type": "direct", "valence_top_at": "Γ", "conduction_bottom_at": "Γ", "least_direct_gap_eV": 1.34, "band_gap_with_spin_orbit_eV": 1.11, "least_direct_gap_with_spin_orbit_eV": 1.11}, "structure": {"cell": {"a": 13.634, "b": 4.417, "c": 16.06}, "sites": [["Ba", "4c", 0.2381, 0.25, 0.1701], ["Er", "4c", 0.058, 0.25, 0.3905], ["Er", "4c", 0.0815, 0.25, 0.9037], ["Te", "4c", 0.091, 0.25, 0.5758], ["Te", "4c", 0.2959, 0.25, 0.8416], ["Te", "4c", 0.3736, 0.25, 0.5288], ["Te", "4c", 0.4722, 0.25, 0.2841]], "relaxed_in": "r²SCAN+rVV10", "starting_structure": "a measured one from the Crystallography Open Database"}, "ground_state": {"method": "r²SCAN+rVV10", "program": "our DFT code", "energy_above_hull_meV_per_atom": 0, "band_gap_eV": 1.02, "band_gap_with_spin_orbit_eV": 0.8, "magnetic_order_without_4f_moments": "none"}, "notes_on_the_results": {"notes": ["The gap with spin–orbit coupling is HSE06's, less the 0.23 eV that the coupling takes from the gap in VASP's r²SCAN on this structure. That is only an estimate, and may be too wide, since VASP's band edges weren't searched for. The least direct gap with it is estimated in the same way. The coupling can't be added in our DFT code, since our PAW files with 4f electrons in the core are only scalar-relativistic.", "The remaining notes are on the crystal's structure and ground state.", "The ground state's band edges weren't searched for again with spin–orbit coupling, so its gap with that may be too wide."]}, "run_times": {"this_property": ["Our DFT code, HSE06 single point with band energies (28 atoms, 6 k-points, bands at 4 k-points): 5.4 min on 32 vCPUs (AMD EPYC)."]}}